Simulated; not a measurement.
{"formula": "Mg2HfFeRh4", "space_group": "P4/mmm", "property": "orbital make-up of the electronic states", "method": {"name": "r²SCAN, with Löwdin's projections of the states", "program": "our DFT code", "known_error": "In our tests on 61 crystals, our DFT code and VASP agreed within 0.05 eV on a centre and 1 point on a share nine times in ten, but another choice of orbitals often changes a share by 10 to 60% of itself, and typically moves a centre by 0.1 eV, or by 0.3 for an early metal's d and 0.7 for a metal's p."}, "notes": ["Our DFT code projects the states on free atoms' orbitals, made orthogonal by Löwdin's method, and our own script averages over energy, so counts and shares are approximate.", "A shell's centre is the mean energy of the middle 80% of its filled states, over all its element's atoms, and its marks are the means around their 10% and 90% points. Its count includes its share of the bonds, so a formally empty shell has one too.", "Energies are from the Fermi level, and states are counted down to −12 eV, or −17 for Hf 5d. A shell may have gaps between its marks, so its centre is a mean and needn't be a level. Weight in a distant band can pull a mark far out, and the centre too.", "Densities of states are of both spins, and are converged to about 5%, except beside narrow peaks and in dips. Those at the Fermi level are averaged over about 0.1 eV, so beside a steep edge they take in its tail.", "These states are calculated without spin–orbit coupling, which would split Hf 5d.", "The remaining notes are on the crystal's structure and ground state.", "r²SCAN puts the magnetic metals Cr, Fe and Co too low in energy beside many of their compounds, so one that has been made can seem unstable, most of all where that element is among its competing phases.", "r²SCAN can give a metal moments that are too large, or that the real one lacks, and can choose the wrong order."], "caution": "Some of these results are doubtful; see the notes after them.", "values": {"filled_shells": {"Hf 5d": {"electrons_per_atom": 3.0, "centre_eV": -2.96, "lower_mark_eV": -4.7, "upper_mark_eV": -0.8}, "Fe 3d": {"electrons_per_atom": 6.4, "centre_eV": -3.72, "lower_mark_eV": -5.0, "upper_mark_eV": -1.2}, "Rh 4d": {"electrons_per_atom": 8.6, "centre_eV": -2.53, "lower_mark_eV": -4.3, "upper_mark_eV": -1.1}}, "states_at_the_fermi_level_per_eV_per_atom": 0.19, "mean_states_per_eV_per_atom_in_ranges_from_the_fermi_level": {"−1.5 to 0 eV": 0.8, "−0.3 to 0 eV": 0.29, "0 to 0.3 eV": 0.15, "0 to 1.5 eV": 0.51}, "shares_at_the_fermi_level_percent": {"Rh 4d": 30, "Hf 5d": 17, "Fe 3d": 12, "the rest": 40}, "states_at_the_fermi_level_per_eV_per_atom_of_its_element": {"Hf 5d": 0.26, "Fe 3d": 0.19, "Rh 4d": 0.12}}, "structure": {"cell": {"a": 4.373, "c": 6.208}, "sites": [["Mg", "1a", 0, 0, 0], ["Mg", "1d", 0.5, 0.5, 0.5], ["Hf", "1b", 0, 0, 0.5], ["Fe", "1c", 0.5, 0.5, 0], ["Rh", "4i", 0, 0.5, 0.2403]], "relaxed_in": "r²SCAN", "starting_structure": "a calculated one from the Open Quantum Materials Database"}, "ground_state": {"method": "r²SCAN", "program": "our DFT code", "energy_above_hull_meV_per_atom": 12, "magnetic_order": "ferromagnetic"}, "notes_on_the_results": {"notes": ["Within 1.5 eV of the Fermi level the density of states, per eV and atom and averaged over about 0.1 eV, is highest (1.57) at the lower end of that range. Within 1.5 eV of the Fermi level it is lowest (0.12) at +0.30 eV.", "The rest of the states lies in shells that aren't named, such as most elements' outer s, or in no orbital, as between the atoms. At the Fermi level it is so large that the named shells are a poor description. Most metals' empty p shells aren't projected on, so their neighbours' counts and shares take in part of that weight."]}, "run_times": {"this_property": ["Our DFT code, r²SCAN single point with density of states (8 atoms, 384 k-points, 2,475-point k-mesh for the density of states, spin-polarised): 30 s on 16 vCPUs (AMD EPYC)."]}}